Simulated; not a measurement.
{"formula": "Ba3Ag2Sn4", "space_group": "C2/m", "property": "relaxed structure and formation energy", "method": {"name": "r²SCAN", "program": "dft", "known_error": "On alloys and other crystals with few anions or none in our tests, it missed measured formation enthalpies by 0.05 eV per atom and volumes by 1.5% on average. Its competing phases and elements may have used any of our builds. Put on one zero, their energies agreed within 0.13 meV per atom in nine of ten, but about one magnetic run in fifty ended in another state."}, "notes": ["The values with spin–orbit coupling rest on a further run, with no atom moved. All the others leave it out.", "The hull is built from a list of measured and predicted phases of these elements, in the same method. Most of those were relaxed by a learned potential and then loosely by DFT, which in a few left the potential's cell as it was.", "In our tests the cohesive energies of 22 transition metals missed by 0.4 eV per atom on average, and a compound carries its elements' errors in proportion.", "The states at the Fermi level are averaged over about 0.1 eV.", "A label such as Ba1 counts that element's sites, in the structure's order.", "The formation energy is relative to bcc Ba, fcc Ag and grey Sn.", "Our list of phases has no other structure of this formula, so none was compared.", "r²SCAN puts grey tin, the reference for Sn, about 0.1 eV per atom too far below white tin, the metal (against the real difference in Mehl et al., arXiv:2010.07168). So a metal's formation energy can be about 0.1 eV too high for each Sn atom, as our fit to measured intermetallics also finds, with a wide scatter. That changes its energy above the hull only where elemental Sn is a competing phase."], "caution": "Some of these results are doubtful; see the notes after them.", "structure": {"cell": {"a": 13.167, "b": 4.779, "c": 9.793, "beta": 98.58}, "sites": [["Ba", "2a", 0, 0, 0], ["Ba", "4i", 0.3341, 0, 0.3356], ["Ag", "4i", 0.3926, 0, 0.7183], ["Sn", "4i", 0.0554, 0, 0.3865], ["Sn", "4i", 0.2808, 0, 0.9336]], "relaxed_in": "r²SCAN", "before_relaxation": {"source": "a calculated one from the Alexandria database", "space_group": "C2/m", "cell": {"a": 12.182, "b": 5.05, "c": 9.808, "beta": 101.73}, "sites": [["Ba", "2a", 0, 0, 0], ["Ba", "4i", 0.3705, 0, 0.306], ["Ag", "4i", 0.324, 0, 0.6529], ["Sn", "4i", 0.0969, 0, 0.425], ["Sn", "4i", 0.2879, 0, 0.9336]]}}, "values": {"formation_energy_eV_per_atom": -0.621, "energy_above_hull_meV_per_atom": 14, "cohesive_energy_eV_per_atom": 3.39, "band_gap_eV": 0.0, "states_at_fermi_level_per_eV_per_atom": 0.6, "unenhanced_sommerfeld_coefficient_mJ_per_K2_per_mol_of_atoms": 1.41, "density_g_per_cm3": 6.01, "volume_Å3_per_atom": 33.85, "magnetic_order": "none", "formation_energy_with_spin_orbit_eV_per_atom": -0.624, "band_gap_with_spin_orbit_eV": 0.0, "states_at_fermi_level_with_spin_orbit_per_eV_per_atom": 0.6, "dimensions_of_bonding": 3, "is_polar": false, "nearest_neighbours_Å": {"Ag–Sn": 2.73, "Ba–Sn": 3.71}, "neighbours": {"Ba1": "8 Sn (4 at 3.73, 2 at 3.75 and 2 at 3.85 Å) and 4 Ag at 3.76 Å", "Ba2": "8 Sn at 3.71 to 3.89 Å and 4 Ag (2 at 3.71 and 2 at 3.80 Å)", "Ag": "3 Sn (2 at 2.73 and 1 at 2.75 Å) and 6 Ba (2 at 3.71, 2 at 3.76 and 2 at 3.80 Å)", "Sn1": "2 Ag at 2.73 Å, 1 Sn at 2.84 Å and 6 Ba (2 at 3.74, 3 at 3.75 and 1 at 3.78 Å)", "Sn2": "1 Ag at 2.75 Å, 2 Sn at 2.89 Å and 6 Ba at 3.71 to 3.89 Å"}, "lowest_mixture_of_other_formulas": [{"formula": "Ba2AgSn3", "space_group": "Fddd", "share_of_atoms": 0.667, "formation_energy_eV_per_atom": -0.662, "structure_is_by_analogy": true}, {"formula": "BaAgSn", "space_group": "Imm2", "share_of_atoms": 0.333, "formation_energy_eV_per_atom": -0.583, "structure_is_from": "OQMD"}], "energy_above_that_mixture_meV_per_atom": 14}, "notes_on_the_results": {"notes": ["DFT reaches this structure both by itself and after a learned potential has taken the relaxation's first steps. No distortion of lower symmetry was looked for, except any that an order of spins or orbitals brings, so the crystal may be unstable against one.", "The crystal's relaxation moved far from the starting structure.", "The relaxed crystal is itself among the listed phases, one from Alexandria.", "No moments survive from a start with parallel spins. The first, coarse run had moments, which died in the relaxation."]}, "run_times": {"relaxation_and_ground_state": ["The learned potential PET-MAD, first guess at the structure, which DFT may not use (9 atoms): 15 s on 4 vCPUs (AMD EPYC).", "r²SCAN single point, 3 runs (9 atoms): from 13 s (120 k-points, light settings) to 20 s (30 k-points, spin-polarised) on 4 vCPUs (AMD EPYC), summing to 50 s.", "r²SCAN single point, 2 runs (9 atoms): 8 s (120 k-points, spin-polarised, light settings) and 15 s (375 k-points) on 16 vCPUs (AMD EPYC).", "r²SCAN relaxation, 3 runs (9 atoms): from 17 s (60 k-points, 12 steps) to 46 s (162 k-points, spin-polarised, 8 steps) on 16 vCPUs (AMD EPYC), summing to 97 s.", "r²SCAN relaxation (9 atoms, 48 k-points, 4 steps): 21 s on 4 vCPUs (AMD EPYC).", "r²SCAN single point with band energies (9 atoms, 162 k-points, bands at 236 k-points): 16 s on 16 vCPUs (AMD EPYC).", "r²SCAN single point with density of states (9 atoms, 60 k-points, 480-point k-mesh for the density of states): 12 s on 16 vCPUs (AMD EPYC).", "r²SCAN+SOC single point with density of states (9 atoms, 60 k-points, 480-point k-mesh for the density of states): 32 s on 16 vCPUs (AMD EPYC).", "Together these used 54 vCPU-minutes."]}}